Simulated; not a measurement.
{"formula": "Sr2LaCu3O6", "space_group": "P4/mmm", "property": "effective masses", "method": {"name": "r²SCAN without spin–orbit coupling or phonons, as the bare bands' conductivity masses, averaged over each edge's carriers at 300 K", "program": "The DFT code and BoltzTraP2 26.3.1", "known_error": "We have no test on magnets or on bands as narrow as its holes', whose masses depend strongly on the functional, and whose real carriers often hop as small polarons."}, "notes": ["A carrier's mass is the harmonic mean over directions.", "The distance to the next band is the least at one k-point, among the states within 0.1 eV of the edge.", "The moments are held in their order, which a real crystal may have lost at 300 K. Another order, even of nearly the same energy, can halve or double a heavy mass.", "Values are capped at 50 mₑ. A heavier mass is only rough, and the interpolation's noise can make it far too light.", "The remaining notes are on the crystal's structure and ground state.", "r²SCAN binds monovalent Cu in oxides too weakly against divalent Cu and the metal, by about 0.1 eV for each Cu atom in our test against measurement. So it makes Cu₂O unstable against CuO and Cu, though the real one is stable.", "r²SCAN can choose the wrong magnetic order, or give one to a crystal that really has none."], "caution": "Some of these results are doubtful; see the notes after them.", "values": {"electron_mass_mₑ": 0.95, "electron_masses_by_direction_mₑ": {"in the ab plane": 0.65, "along c": 10}, "electron_density_of_states_mass_mₑ": 2.0, "effective_density_of_conduction_states_at_300_K_per_cm3": 6.9e+19, "distance_to_the_next_conduction_band_of_its_spin_eV": 0.0, "hole_mass_mₑ": 5.2, "hole_masses_by_direction_mₑ": {"in the ab plane": 3.5, "along c": "over 50"}, "hole_density_of_states_mass_mₑ": 12, "effective_density_of_valence_states_at_300_K_per_cm3": 1.1e+21, "distance_to_the_next_valence_band_of_its_spin_eV": 0.0}, "structure": {"cell": {"a": 3.838, "c": 11.68}, "sites": [["Sr", "2g", 0, 0, 0.3059], ["La", "1a", 0, 0, 0], ["Cu", "1d", 0.5, 0.5, 0.5], ["Cu", "2h", 0.5, 0.5, 0.155], ["O", "2h", 0.5, 0.5, 0.3465], ["O", "4i", 0, 0.5, 0.1388]], "relaxed_in": "r²SCAN", "starting_structure": "a calculated one from the Alexandria database"}, "ground_state": {"method": "r²SCAN", "program": "dft", "energy_above_hull_meV_per_atom": 34, "magnetic_order": "antiferromagnetic"}, "notes_on_the_results": {"notes": ["Two bands of one spin meet at the conduction bottom, to within 5 meV.", "Holes: 3.50 mₑ in the ab plane and over 380 along c, with a harmonic mean of 5.23. Their density-of-states mass, with all bands and valleys, is 12.4 mₑ. Two bands of one spin meet at the edge, to within 5 meV.", "The gap of these bands, 0.32 eV, is well under HSE06's, 2.37, but HSE06 can overstate the gaps of such compounds, so either may be the nearer.", "The magnetic cell is twice as large as the crystal's primitive cell. That folds the bands, so the next band can be the same one, brought from another wavevector.", "The remaining notes are on the crystal's structure and ground state.", "Without a U, the gap in r²SCAN of a compound with moments on an open d shell can be several times too narrow."]}, "run_times": {"this_property": ["r²SCAN single point with band energies, 7 runs (24 atoms, 128 k-points, spin-polarised): from 21 s (bands at 2 k-points) to 1.7 min (bands at 320 k-points) on 16 vCPUs (AMD EPYC), summing to 6.8 min.", "BoltzTraP2, band interpolation and Boltzmann transport (24 atoms, 16 bands, 490 irreducible k-points): 9 s on 4 vCPUs (AMD EPYC).", "Together these used 1.8 vCPU-hours."]}}